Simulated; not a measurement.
{"formula": "HfZrO4", "space_group": "P-1", "property": "pair of antisites", "of": {"defect": "Hf and Zr on each other's sites", "charge": 0}, "method": {"name": "r²SCAN supercell, relaxed in a fixed cell", "program": "dft", "known_error": "It wasn't checked against measurement; in seven tests a larger cell changed it by up to 0.34 eV, and may change it by more where the two atoms aren't neighbours or leave their sites."}, "notes": ["Two nearby atoms of unlike elements, from among Hf and Zr, were exchanged in a supercell of 96 atoms that repeats every 10.6 Å, and all atoms were relaxed in the fixed cell.", "Only the neutral defect was calculated, though in a crystal with a gap a charged one may cost less.", "The values leave out spin–orbit coupling.", "The remaining notes are on the crystal's structure and ground state.", "The gap in r²SCAN is typically 20 to 30% too narrow, by our tests."], "values": {"energy_to_exchange_two_nearby_atoms_eV": 0.0}, "structure": {"cell": {"a": 5.134, "b": 5.204, "c": 5.313, "alpha": 89.89, "beta": 80.57, "gamma": 89.85}, "sites": [["Hf", "2i", 0.223, 0.4588, 0.2084], ["Zr", "2i", 0.2246, 0.0427, 0.7095], ["O", "2i", 0.0505, 0.7553, 0.9783], ["O", "2i", 0.052, 0.7404, 0.4781], ["O", "2i", 0.429, 0.1673, 0.3436], ["O", "2i", 0.4319, 0.3343, 0.8448]], "relaxed_in": "r²SCAN", "starting_structure": "an ordered model of a disordered alloy, made by putting other elements into a structure from the Materials Project or the Crystallography Open Database and relaxing it with the learned potential PET-OMat"}, "ground_state": {"method": "r²SCAN", "program": "dft", "energy_above_hull_meV_per_atom": 0, "magnetic_order": "none"}, "notes_on_the_results": {"notes": ["The cheapest pair is Hf–Zr (3.92 Å), whose exchange takes 0.00 eV.", "The mean distance to the atoms that were nearest to each site goes from 2.15 to 2.16 Å with Zr on Hf's site (7 O, which end at 2.05 to 2.26 Å) and from 2.16 to 2.15 Å with Hf on Zr's site (7 O, which end at 2.05 to 2.25 Å).", "The crystal's gap in r²SCAN is 4.31 eV, and the swap leaves no level deep in it, and no free electrons or holes.", "A learned potential (PET-OMat) gave DFT its first guesses, and found no other low minimum by pushing the atoms around this pair, leaving aside any in which it goes back. Also relaxed: Hf–Zr (3.44 Å), at the same energy; Hf–Zr (3.42 Å), at the same energy; Hf–Zr (3.46 Å), at the same energy."]}, "run_times": {"this_property": ["The learned potential PET-OMat, relaxations of a supercell with an antisite pair (96 atoms, 4 defect positions): 49 s on 16 vCPUs (AMD EPYC).", "r²SCAN relaxation in a fixed cell, 5 runs (96 atoms, 8 k-points, 4 steps): 45 to 60 s each on 16 vCPUs (AMD EPYC), summing to 4.3 min.", "r²SCAN single point, 12 runs (96 atoms): from 66 s to 96 s (both of those: 18 k-points) on 16 vCPUs, summing to 16 min.", "r²SCAN single point, 2 runs (12 atoms): 8 s (64 k-points) and 12 s (144 k-points) on 4 vCPUs (AMD EPYC).", "Together these used 5.6 vCPU-hours.", "Its runs, timed or not, include those on the perfect crystal."]}}